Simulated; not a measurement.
{"film": "ScSi", "face": "ScSi(010)", "precursor": "Sc(Me-amd)3", "co_reactants": ["SiH3CH3"], "abbreviations": {"HMe-amd": "N,N'-dimethylacetamidine, C4H10N2", "Me-amd": "N,N'-dimethylacetamidinate, C4H9N2"}, "about": "A calculated cycle of thermal atomic layer deposition (ALD), in growth on one face of the film itself, so it says nothing of nucleation on another material. Its values are calculated, and use a measurement only where they say so. The precursor and the process may never have been tried, and volatility wasn't calculated. * marks an adsorbed species, (g) a gas and (s) a solid. Formulas show which atoms are joined, and no multiple bonds.", "caveat": "In rev-vdW-DF2's tests of this slab with Cl, CO and an adatom, a finer k-mesh than the energies' moved an energy of adsorption by up to 0.01 eV (0.6%), a wider cell (where the site was the same) by 0.007 eV (0.3%), and more held layers by 0.02 eV (1.1%), where the percentages are of those energies' mean size. Its low work function can bring the program's warning of density in the vacuum, but 7.5 Å more vacuum moved the energies of HN(CH₃)₂, CH₃ and Br by at most 0.001 eV (0.1% of their binding).", "series": ["Thermal ALD on ScSi(010) with SiH3CH3, in which the metal's precursor changes", "Thermal ALD on ScSi(010) from Sc(Me-amd)3, in which the co-reactant changes", "Thermal ALD from Sc(Me-amd)3 and SiH3CH3, in which the film or its face changes"], "conditions": "Sc(Me-amd)3 at 10 Pa for 2 s, then SiH3CH3 at 100 Pa for 10 s, each followed by 5 s in vacuum.", "method": {"slab": "The slab was cut from the crystal at rev-vdW-DF2's lattice (a = 3.975, b = 9.870, c = 3.658 Å), and is 7.6 Å thick, with its lowest 50% of atoms held and Sc and Si outermost. In rev-vdW-DF2 it had the lowest surface energy of 26 endings of 9 low-index faces that aren't polar, each in its smallest cell, at chemical potentials midway between those of the film's equilibria with its two neighbouring solids.", "dft": "Plane-wave PAW DFT in our DFT code. Each adsorbed fragment and each step was calculated alone on a slab about 11 to 14 Å wide. Learned potentials proposed poses and paths, and rev-vdW-DF2 gave the structures and the adsorbates' harmonic vibrations. r²SCAN+rVV10, optB88-vdW and RPBE are single points on those. optB88-vdW is close kin to rev-vdW-DF2, so their agreement shows little. RPBE has no dispersion, and can leave a molecule unbound on those structures, which acts as a false barrier to its landing, so its kinetics means little for bulky precursors.", "network": "The steps were listed by rule: the loss of each ligand, the scissions of small fragments, chosen transfers of H and of ligands, and the ways to volatile products. A step outside that list may be faster. A metal complex or silane that any of our cycles doses is taken only in the pose in which it lands, even where a step makes it on the face. Some have a form that is lower by 0.2 to about 2 eV, so such a step can be far too slow. A larger ligand breaks down only by the one or two routes that a rough search with the learned potential PET-MAD found easiest, and takes H in one order. That choice matters: for one Ru precursor, adding other cycles' carbon fragments cut the growth 7 to 600 times, and the precursor's own deposition thousands of times.", "rates": "Harmonic transition-state theory, on the adsorbates' own modes less a saddle's lowest, with those under 50 cm⁻¹ raised to that, and ideal gases with their full entropy. There's no tunnelling, and equivalent paths count once. Diffusion and a molecule's landing in its adsorbed state are assumed to have no barrier. An atom joins or leaves a solid, with no barrier, as a bare adatom. On a flat face a lone one usually lies well above the solid, so the last ligand may leave more easily at a real step or island. A metal atom can also do so with one of the face's O, as at a kink, and in a further run with one halogen. Either can give etching, which may or may not be real. Where DFT's layers of a compound film's own elements, or of Al or Zn, gather into islands, atoms also pass straight between those and the solids, which can speed etching as well as growth, though a step's values are a lone adatom's. Other atoms first have to leave theirs.", "simulation": "Our own mean-field rate equations, with 15 sites a nm² and nothing fitted to measurements, ran from the clean face for up to 100 cycles. Residues can go on building up for thousands, so even a growth that isn't marked as still changing may later fall, or stop. By-products never return, one with a metal, Si or B but no C or H leaves no faster than its vapour pressure in that functional allows (where it isn't also a reactant, and the calculated solids and 100 Pa of O2 can make it up; RPBE's is often many powers of ten above the others', and can give false etching), and the face keeps its structure. In a cycle, residues stay on top and block the face, and a solid that their chemical potentials favour is only noted. The precursor was also run by itself, on the steps that all its cycles on this face share, and once more with its metal's carbides, nitrides, oxides and phosphides free to grow and one atomic layer of the film within reach. Any carbon of its own can also become graphite, with no barrier, in a third such run, and in no other. In those three its own O, and its N except on a nitride, are crowded as its other fragments are. No other solid has a surface of its own, so the model can miss the growth of an oxide that ends a real window. The cycles ended sooner only where they repeated exactly, or were very slow to integrate. Any others are marked as still changing if their deposit varied by over 5% plus 0.005 atoms a nm² in the last 30, unless they swing. A swing's mean can depend on the time steps. The metal and each calculated compound of the film's two elements can grow, with no barrier to nucleation or to mixing, though a bare metal atom reaches a compound only through its pure solid, and one atomic layer of the earlier film can react in each cycle, or in the whole of a reactant's run by itself. Many windows rest on that depth. Si or B that nothing takes up stays adsorbed, so its dose limits itself by assumption. Bare foreign adatoms that are under 1e-20 a site name no solid, unless the face also holds islands of them, or bare carbon chains.", "crowding": "A fragment's binding weakens as in DFT's layers of it, or of one with the same two or more atoms other than H, and steeply beyond the densest, which a small cell can make too sharp for a large ligand. Any other, and NH3, is raised by the layer's spreading pressure times its van der Waals footprint, and if it's volatile by at most its binding. Any attraction in DFT's layers is left out, unless single atoms gather into islands. A gas with a calculated vapour pressure counts as volatile above 1e-4 Pa, a sharp switch that can itself start or stop the growth. Only this cycle's own layers lend their curves, so another cycle on this face may crowd the same fragment differently. A molecule that may lie on top of the layer takes almost no room, so one that evaporates slowly can pile up past a layer. A metal complex's saddle is raised as its reactants are, and any other by the mean of its two sides. There are no hydrogen bonds between unlike species, so NH3 and H2O are hindered too much. In 5678 of our rev-vdW-DF2 calculations of a fragment or a saddle in a layer of another, made after this rule was chosen, the mean rise was 0.52 eV, and 0.80 eV by this rule, whose mean error was 0.50 eV (77% of the rises' mean size). 40% of those layers were of O, CO, Cl or F, and 75% on pure metals. A full layer can jam, since a step's products need their whole size in it, which can give a false lack of growth. Growth can be very sensitive to those sizes: making one residue 7% smaller cut one cycle's a hundredfold, and giving fragments that differ only in H their own sizes, in place of one, moved some onsets by over 200 K, in several functionals alike. The model also assumes that H crowds only H, that bare metal atoms crowd only each other, that a co-reactant's own O, N, halogen, Si, B, Al or Zn species crowd only each other (but for O beside a halide or oxide precursor), and that all the rest crowd each other. In DFT's layers those groups do crowd each other. The assumption stands in for a real layer's defects and for reactions on top of it, so the groups' amounts can add up to more than a real face holds. One further run has a single group. Where a layer was calculated in two cells, and its lone fragment binds more strongly in the wider one than in the narrower, that gain is left out, as is any smaller repulsion."}, "checks_against_measurements": ["This model missed our pass mark against published processes (70% of each outcome right, and temperatures within 50 K, better than guessing their median and 75% in order). So did an earlier version, whose cases guided its changes. It ran at its own doses, on flat faces, and is fitted to no case, but wasn't built blind to any. Growth counted, self-limited or not, at any temperature that the paper tried, unless one foreign solid stayed favoured. The figures are rev-vdW-DF2's. Its new cases are too few for a pass. Of 6 processes that grew the metal, it grew it in 3, but all of those are just old cases with one more dose. In 6 that grew an oxide or a nitride, it grew no metal, but nothing else either. For 7 precursors, its temperatures of decomposition were a mean 219 K from the published ones (42% of the absolute temperature; +162 K with its sign), or 120 K (23%; +40 K) if their carbon can become graphite, against 85 K for guessing their median. Many of the published ones are only upper bounds, and one is disputed. On the old cases, which are no test of the changes, it grew the metal in 19 of the 24 that did (RPBE in 4, and rev-vdW-DF2 in 2 if every adsorbate crowds every other), and wrongly in 3 of the 11 that didn't. It was off by 78 K (16%; +58 K) in 18 lowest reported temperatures of growth, against 47 K for guessing, and by 267 K (50%; +255 K) in 8 of decomposition, or 126 K (24%; +37 K) with graphite, against 86 K. Temperatures outside 50 to 650 °C count as those ends, and without graphite 9 of the 15 precursors didn't decompose below 650 °C. Most of the processes that grew the metal burn the ligands of Ru, Rh or Ir, and none confirms the model's growth from a chloride, or of a silicide or an aluminide.", "The model also missed our pass mark on published processes for Co, Cu, Ni, Pt, W and four nitrides, with no silicide or aluminide among them. They were listed beforehand, but the model was then changed after runs on closely related cycles, and a few weren't calculated. In rev-vdW-DF2 it grew the metal in 13 of 15 that did (7 if every adsorbate crowds every other, and 4 in RPBE), though two of those were only a Cu precursor's own decomposition. The count stayed at 13 until more of nitrogen's steps were added, which made it 14, but that came after these results had been seen, so the gain is no test. It grew the metal in just 2 of 12 more that had been set aside as poorer tests. It grew a conducting nitride in 2 of 10 that did, and only from 450 °C. Of 28 that gave an oxide, another nitride or nothing, it wrongly grew the conductor in 11 (4 with that crowding), and nothing in 14. With O₂ or O₃ as the only co-reactant, all 12 processes of Co, Cu, Ni and W really gave oxides, but it gave the metal in 7. It was off by a mean 122 K (23% of the absolute temperature; +89 K with its sign) in 11 lowest reported temperatures of growth, most of all on the nitrides, against 79 K for guessing their median. In 11 temperatures of decomposition, many only bounds and none on Cu or Ni, it was off by 264 K (51%; +264 K), or 135 K (26%; +84 K) with graphite, against 66 K. Those figures count as 650 °C the 2 that didn't grow below that, and the 7 that didn't decompose (1 with graphite).", "Against the tabulated enthalpies of 26 whole reactions of 12 precursors (halides, carbonyls and RuO₄), for each molecule of precursor, the mean absolute error was 1.57 eV (47% of the mean size) in rev-vdW-DF2, 1.59 (47%) in r²SCAN+rVV10, 1.94 (57%) in optB88-vdW and 1.76 (52%) in RPBE. Every one was too far uphill in every method, so the methods' spread doesn't show this error. VASP repeated three of them in all but RPBE, and was a further 0.05 to 0.36 eV uphill (2% to 13% of the error). In rev-vdW-DF2, 93 differences between them of over 0.3 eV (5.1 on average) were 15% off, and 95% had the right sign. So rev-vdW-DF2 missed our pass mark (0.5 eV and 15%). For 3 that burn two precursors' ligands, the mean absolute error was 5.53 eV (8.9% of the mean size) in rev-vdW-DF2, 4.46 (7.1%) in r²SCAN+rVV10, 5.67 (9.1%) in optB88-vdW and 4.88 (7.8%) in RPBE. So rev-vdW-DF2 missed our pass mark (the same).", "Against 15 barriers of small molecules on Ru, Rh, Ir and NiAl, derived from measurements (three are those of functionals that match molecular beams, one of them RPBE), the mean absolute error was 0.41 eV (46% of the mean size) in rev-vdW-DF2, 0.50 (55%) in r²SCAN+rVV10, 0.35 (39%) in optB88-vdW and 0.16 (18%) in RPBE. On average rev-vdW-DF2 put the 7 from the gas 0.56 eV (77%) too low, the 5 splittings on the surface 0.29 eV (31%) too low and the 3 recombinations 0.28 eV (22%) too high. In rev-vdW-DF2, 29 differences between them of over 0.2 eV (0.87 on average) were 58% off, and 86% had the right sign. So rev-vdW-DF2 missed our pass mark (0.2 eV and 25%, with differences under 50% off and 85% right in sign). RPBE met it. Trends between faces are barely tested. No measured case had a halogen, a precursor or a large ligand, or was on Mo or a silicide.", "Against 9 binding energies of H, O and small molecules on Ru, Rh and Ir, derived from measurements, the mean absolute error was 0.33 eV (29% of the mean size) in rev-vdW-DF2, 0.49 (43%) in r²SCAN+rVV10, 0.33 (29%) in optB88-vdW and 0.29 (25%) in RPBE. In rev-vdW-DF2, all of them were too strong. RPBE's error is mostly that of NH₃ and two alkanes, which it binds too weakly or not at all. In rev-vdW-DF2, 7 differences between them of over 0.2 eV (0.61 on average) were 25% off, and 100% had the right sign. So rev-vdW-DF2 missed our pass mark (0.2 eV and 25%, with differences under 50% off and 85% right in sign). Trends between faces are barely tested. No measured case had a halogen, a precursor or a large ligand, or was on Mo or a compound."], "this_network": {"fragments": 62, "steps": {"with a saddle": 97, "with no saddle on their lowest proposed path": 2, "with an estimated top": 1}, "layers": 16}, "how_steps_are_given": "Each functional's list is the reaction energy and the barrier (electronic, in eV), and log10 of the rate constant per second at 200, 300 and 400 °C. All are for the bare face, and count from reactants that lie apart, so crowding changes them. A rate is the constant times each reactant's coverage, and a landing's is for one site at its dose's pressure. The bonds and the prefactor are rev-vdW-DF2's, and the prefactor goes with the electronic barrier at 300 °C. The lists of fastest steps rank only scissions, chosen transfers and desorption, and not additions or most other reverse steps, which may be faster.", "cycle": {"simulation": "rev-vdW-DF2's at 400 °C", "outcome": "no growth of ScSi, with solid SiC favoured", "route": "A closed route for one unit of film, which doesn't run at any useful rate. It's pieced together from the commonest steps in any of that simulation's cycles, with a preference for taking up a co-reactant and for ordinary by-products.", "net": {"reaction": "Sc(Me-amd)3(g) + SiH3CH3(g) → ScSi(s) + 3 C2H4(g) + 6 HCN(g) + 11/2 H2(g) + CH4(g)", "electronic energy, and free energy at 200, 300 and 400 °C with each gas at 1 bar, in eV": {"rev-vdW-DF2": [14.2, 3.5, 1.61, -0.27], "r²SCAN+rVV10": [15.56, 4.86, 2.97, 1.09], "optB88-vdW": [13.99, 3.29, 1.4, -0.49], "RPBE": [11.61, 0.91, -0.97, -2.86]}, "agreement": "The functionals disagree on the sign at 300 °C, where they differ by up to 3.94 eV, or 227% of its mean size.", "by_other_methods": {"about": "Enthalpy at 298 K, partly from measurement. The gases and the solid's free atoms are in each method, in Gaussians, with rev-vdW-DF2's vibrations. The atoms condense by their elements' measured enthalpies of sublimation (CRC Handbook, 2000), and a compound forms from its elements in rev-vdW-DF2. It has no spin–orbit coupling, whose lowering of a heavy atom would put deposition further downhill. No rate or simulation uses it. Against the tabulated enthalpies of 12 reductions of gaseous halides and oxides by H₂, the mean absolute error was 0.46 eV (20% of the mean size) in ωB97M-V, 0.55 (23%) in ωB97M(2) and 0.35 (15%) in CCSD(T). So ωB97M-V missed our pass mark (0.5 eV and 15%). On the 26 reactions by which the slabs' methods were checked, the mean absolute error was 0.72 eV (21% of the mean size) in ωB97M-V, 0.85 (25%) in ωB97M(2) and 0.32 (9.4%) in CCSD(T). On the 3 that burn ligands, the mean absolute error was 1.68 eV (2.7% of the mean size) in ωB97M-V, 1.68 (2.7%) in ωB97M(2) and 0.32 (2.1%) in CCSD(T) (on the 1 that gave a value). No scored case had Rh or Ir.", "enthalpy_at_25_°C_eV": {"ωB97M-V": 12.07, "ωB97M(2)": 11.69}}}, "doses": [{"dose": "Sc(Me-amd)3", "sum": "Sc(Me-amd)3(g) → Sc(CH3NC(CH3)NCH2)(Me-amd)* + 2 HCN(g) + 4 H2(g) + C2*", "steps": [{"step": "Sc(Me-amd)3(g) → Sc(Me-amd)3*", "rev-vdW-DF2": [-4.05, 0.0, 3.7, 3.6, 3.6], "r²SCAN+rVV10": [-4.23, 0.0, 3.7, 3.6, 3.6], "optB88-vdW": [-4.31, 0.0, 3.7, 3.6, 3.6], "RPBE": [-0.87, 0.0, 2.0, 0.5, -0.4]}, {"step": "Sc(Me-amd)3* → Sc(CH3NC(CH3)NCH2)(Me-amd)2* + H*", "rev-vdW-DF2": [0.03, 1.11, 3.8, 5.6, 6.8], "r²SCAN+rVV10": [0.01, 1.21, 2.7, 4.6, 6.0], "optB88-vdW": [-0.02, 1.13, 3.6, 5.4, 6.6], "RPBE": [0.03, 1.17, 3.2, 5.0, 6.3], "bonds_at_the_saddle": "C–H 1.72 Å", "log10_prefactor": 15.3}, {"step": "Sc(CH3NC(CH3)NCH2)(Me-amd)2* → Sc(Me-amd)2* + CH3NC(CH3)NCH2*", "rev-vdW-DF2": [-0.38, 0.78, 4.2, 5.5, 6.4], "r²SCAN+rVV10": [-0.25, 0.84, 3.6, 5.0, 6.0], "optB88-vdW": [-0.34, 0.73, 4.8, 6.0, 6.8], "RPBE": [-0.52, 0.88, 3.2, 4.6, 5.7], "bonds_at_the_saddle": "Sc–N 3.22 Å", "log10_prefactor": 12.4}, {"step": "Sc(Me-amd)2* → Sc(CH3NC(CH3)NCH2)(Me-amd)* + H*", "rev-vdW-DF2": [0.05, 0.97, 4.0, 5.5, 6.6], "r²SCAN+rVV10": [0.01, 1.01, 3.6, 5.2, 6.3], "optB88-vdW": [-0.01, 1.0, 3.7, 5.3, 6.4], "RPBE": [0.06, 1.08, 2.9, 4.5, 5.8], "bonds_at_the_saddle": "C–H 1.68 Å", "log10_prefactor": 14.0}, {"step": "CH3NC(CH3)NCH2* → CH3NC(CH3)N* + CH2*", "rev-vdW-DF2": [-0.04, 1.3, 0.6, 2.9, 4.5], "r²SCAN+rVV10": [-0.09, 1.41, -0.6, 1.9, 3.7], "optB88-vdW": [-0.08, 1.22, 1.4, 3.6, 5.1], "RPBE": [-0.13, 1.29, 0.7, 3.0, 4.7], "bonds_at_the_saddle": "C–N 2.28 Å", "log10_prefactor": 14.3}, {"step": "CH3NC(CH3)N* → CH3CNCH3* + N*", "rev-vdW-DF2": [0.52, 1.04, 1.6, 3.4, 4.7], "r²SCAN+rVV10": [0.6, 1.09, 1.1, 3.0, 4.3], "optB88-vdW": [0.5, 1.04, 1.5, 3.3, 4.6], "RPBE": [0.79, 1.46, -2.9, -0.3, 1.5], "bonds_at_the_saddle": "C–N 1.95 Å", "log10_prefactor": 12.5}, {"step": "CH3CNCH3* → CH3NCCH2* + H*", "rev-vdW-DF2": [-0.31, 0.74, 5.6, 6.7, 7.4], "r²SCAN+rVV10": [-0.33, 0.8, 5.0, 6.1, 7.0], "optB88-vdW": [-0.32, 0.76, 5.4, 6.5, 7.3], "RPBE": [0.05, 1.14, 1.3, 3.1, 4.4], "bonds_at_the_saddle": "C–H 1.71 Å", "log10_prefactor": 13.1}, {"step": "CH3NCCH2* → CH3NCCH* + H*", "rev-vdW-DF2": [-0.14, 0.87, 5.5, 6.9, 7.8], "r²SCAN+rVV10": [-0.17, 0.9, 5.1, 6.6, 7.6], "optB88-vdW": [-0.21, 0.82, 6.0, 7.3, 8.2], "RPBE": [-0.19, 0.87, 5.4, 6.8, 7.8], "bonds_at_the_saddle": "C–H 1.86 Å", "log10_prefactor": 14.5}, {"step": "CH3NCCH* → CH3N* + CHC*", "rev-vdW-DF2": [0.88, 1.4, -0.9, 1.6, 3.3], "r²SCAN+rVV10": [0.93, 1.47, -1.7, 0.9, 2.8], "optB88-vdW": [0.81, 1.34, -0.3, 2.1, 3.7], "RPBE": [0.96, 1.49, -1.9, 0.7, 2.6], "bonds_at_the_saddle": "C–N 2.18 Å", "log10_prefactor": 13.8}, {"step": "CH3N* → CH2N* + H*", "rev-vdW-DF2": [-0.01, 0.71, 7.3, 8.3, 9.0], "r²SCAN+rVV10": [-0.01, 0.77, 6.7, 7.8, 8.6], "optB88-vdW": [-0.07, 0.71, 7.2, 8.3, 9.0], "RPBE": [-0.14, 0.65, 7.9, 8.8, 9.5], "bonds_at_the_saddle": "C–H 1.69 Å", "log10_prefactor": 14.5}, {"step": "CH2N* → HCN* + H*", "rev-vdW-DF2": [0.19, 0.78, 5.9, 7.1, 7.9], "r²SCAN+rVV10": [0.18, 0.86, 5.0, 6.4, 7.3], "optB88-vdW": [0.11, 0.78, 5.9, 7.1, 7.9], "RPBE": [0.17, 0.87, 4.9, 6.3, 7.2], "bonds_at_the_saddle": "C–H 1.60 Å", "log10_prefactor": 13.9}, {"step": "CHC* → C2* + H*", "rev-vdW-DF2": [-0.18, 0.83, 5.2, 6.5, 7.5], "r²SCAN+rVV10": [-0.22, 0.86, 4.8, 6.2, 7.2], "optB88-vdW": [-0.19, 0.89, 4.5, 6.0, 7.0], "RPBE": [-0.1, 0.98, 3.6, 5.2, 6.3], "bonds_at_the_saddle": "C–H 1.62 Å", "log10_prefactor": 13.8}, {"step": "CH2* → CH* + H*", "rev-vdW-DF2": [-0.17, 0.93, 4.3, 5.8, 6.9], "r²SCAN+rVV10": [-0.21, 1.01, 3.5, 5.1, 6.3], "optB88-vdW": [-0.22, 0.93, 4.3, 5.8, 6.9], "RPBE": [-0.18, 1.0, 3.5, 5.2, 6.3], "bonds_at_the_saddle": "C–H 1.65 Å", "log10_prefactor": 14.0}, {"step": "CH* → C* + H*", "rev-vdW-DF2": [0.51, 1.23, 0.9, 3.0, 4.5], "r²SCAN+rVV10": [0.59, 1.33, -0.1, 2.2, 3.8], "optB88-vdW": [0.5, 1.21, 1.2, 3.2, 4.7], "RPBE": [0.7, 1.29, 0.3, 2.5, 4.1], "bonds_at_the_saddle": "C–H 1.84 Å", "log10_prefactor": 13.8}, {"step": "C* + N* → CN*", "rev-vdW-DF2": [-0.91, 1.04, 2.2, 4.1, 5.5], "r²SCAN+rVV10": [-1.04, 1.02, 2.4, 4.3, 5.6], "optB88-vdW": [-0.96, 1.01, 2.5, 4.4, 5.7], "RPBE": [-1.39, 0.86, 4.1, 5.7, 6.8], "bonds_at_the_saddle": "C–N 2.06 Å", "log10_prefactor": 13.2}, {"step": "CN* + H* → HCN*", "rev-vdW-DF2": [0.59, 1.15, 0.8, 2.9, 4.3], "r²SCAN+rVV10": [0.69, 1.25, -0.4, 1.9, 3.5], "optB88-vdW": [0.64, 1.23, -0.2, 2.1, 3.7], "RPBE": [0.65, 1.23, -0.1, 2.1, 3.7], "bonds_at_the_saddle": "C–H 1.42 Å", "log10_prefactor": 13.0}, {"step": "HCN* → HCN(g)", "times": "2", "rev-vdW-DF2": [1.78, 1.78, -2.2, 1.1, 3.3], "r²SCAN+rVV10": [1.89, 1.89, -3.3, 0.1, 2.5], "optB88-vdW": [1.86, 1.86, -3.0, 0.3, 2.7], "RPBE": [1.28, 1.28, 3.1, 5.4, 7.0], "log10_prefactor": 16.7}, {"step": "2 H* → H2*", "times": "4", "rev-vdW-DF2": [0.55, 1.13, 2.1, 4.2, 5.7], "r²SCAN+rVV10": [0.62, 1.21, 1.3, 3.5, 5.1], "optB88-vdW": [0.6, 1.19, 1.5, 3.7, 5.2], "RPBE": [0.55, 1.19, 1.5, 3.7, 5.2], "bonds_at_the_saddle": "H–H 1.36 Å", "log10_prefactor": 14.1}, {"step": "H2* → H2(g)", "times": "4", "rev-vdW-DF2": [0.22, 0.22, 11.9, 12.1, 12.3], "r²SCAN+rVV10": [0.24, 0.24, 11.7, 11.9, 12.1], "optB88-vdW": [0.22, 0.22, 11.8, 12.1, 12.2], "RPBE": [0.05, 0.05, 13.0, 13.1, 13.1], "log10_prefactor": 14.0}]}, {"dose": "SiH3CH3", "sum": "Sc(CH3NC(CH3)NCH2)(Me-amd)* + SiH3CH3(g) + C2* → ScSi(s) + 3 C2H4(g) + 4 HCN(g) + 3/2 H2(g) + CH4(g)", "steps": [{"step": "Sc(CH3NC(CH3)NCH2)(Me-amd)* → Sc(Me-amd)* + CH3NC(CH3)NCH2*", "rev-vdW-DF2": [1.68, 2.13, -9.7, -5.8, -3.1], "r²SCAN+rVV10": [1.64, 2.12, -9.6, -5.8, -3.0], "optB88-vdW": [1.69, 2.1, -9.4, -5.6, -2.9], "RPBE": [1.36, 2.08, -9.1, -5.4, -2.7], "bonds_at_the_saddle": "Sc–N 3.59 Å", "log10_prefactor": 12.9}, {"step": "Sc(Me-amd)* → Sc(CH3NC(CH3)NCH2)* + H*", "rev-vdW-DF2": [0.11, 1.01, 3.6, 5.2, 6.3], "r²SCAN+rVV10": [0.11, 1.07, 2.9, 4.6, 5.8], "optB88-vdW": [0.07, 1.01, 3.6, 5.2, 6.3], "RPBE": [0.16, 1.1, 2.6, 4.4, 5.6], "bonds_at_the_saddle": "C–H 1.71 Å", "log10_prefactor": 14.1}, {"step": "Sc(CH3NC(CH3)NCH2)* → Sc* + CH3NC(CH3)NCH2*", "rev-vdW-DF2": [1.33, 1.63, -4.8, -1.7, 0.4], "r²SCAN+rVV10": [1.5, 1.83, -6.8, -3.5, -1.1], "optB88-vdW": [1.31, 1.59, -4.3, -1.4, 0.7], "RPBE": [1.13, 1.56, -4.0, -1.1, 0.9], "bonds_at_the_saddle": "Sc–N 4.23 Å", "log10_prefactor": 12.6}, {"step": "CH3NC(CH3)NCH2* → CH3NC(CH3)N* + CH2*", "times": "2", "values": "as above"}, {"step": "CH3NC(CH3)N* → CH3CNCH3* + N*", "times": "2", "values": "as above"}, {"step": "CH3CNCH3* → CH3NCCH2* + H*", "times": "2", "values": "as above"}, {"step": "CH3NCCH2* → CH3NCCH* + H*", "times": "2", "values": "as above"}, {"step": "CH3NCCH* → CH3N* + CHC*", "times": "2", "values": "as above"}, {"step": "SiH3CH3(g) → SiH3CH3*", "rev-vdW-DF2": [-1.1, 0.0, 5.1, 5.0, 5.0], "r²SCAN+rVV10": [-1.18, 0.0, 5.1, 5.0, 5.0], "optB88-vdW": [-1.13, 0.0, 5.1, 5.0, 5.0], "RPBE": [-0.48, 0.0, 5.1, 5.0, 5.0]}, {"step": "SiH3CH3* → SiH2CH3* + H*", "rev-vdW-DF2": [-0.19, 0.18, 11.5, 11.8, 11.9], "r²SCAN+rVV10": [-0.18, 0.23, 11.0, 11.3, 11.6], "optB88-vdW": [-0.23, 0.2, 11.4, 11.6, 11.8], "RPBE": [-0.3, 0.23, 11.1, 11.4, 11.6], "bonds_at_the_saddle": "Si–H 2.10 Å", "log10_prefactor": 13.4}, {"step": "SiH2CH3* → SiHCH3* + H*", "rev-vdW-DF2": [-0.1, 0.29, 10.2, 10.7, 10.9], "r²SCAN+rVV10": [-0.11, 0.33, 9.8, 10.3, 10.6], "optB88-vdW": [-0.06, 0.37, 9.4, 10.0, 10.3], "RPBE": [0.11, 0.43, 8.8, 9.4, 9.9], "bonds_at_the_saddle": "Si–H 2.17 Å", "log10_prefactor": 13.2}, {"step": "SiHCH3* → SiCH3* + H*", "rev-vdW-DF2": [-0.17, 0.44, 8.7, 9.4, 9.9], "r²SCAN+rVV10": [-0.21, 0.49, 8.2, 9.0, 9.6], "optB88-vdW": [-0.18, 0.47, 8.4, 9.2, 9.7], "RPBE": [-0.14, 0.54, 7.6, 8.5, 9.2], "bonds_at_the_saddle": "Si–H 2.40 Å", "log10_prefactor": 13.3}, {"step": "SiCH3* → CH3* + Si*", "rev-vdW-DF2": [-0.33, 0.58, 8.2, 9.3, 10.0], "r²SCAN+rVV10": [-0.42, 0.6, 8.0, 9.1, 9.8], "optB88-vdW": [-0.38, 0.53, 8.7, 9.6, 10.3], "RPBE": [-0.45, 0.48, 9.3, 10.1, 10.7], "bonds_at_the_saddle": "C–Si 2.83 Å", "log10_prefactor": 14.3}, {"step": "CH3N* → CH2N* + H*", "times": "2", "values": "as above"}, {"step": "CH2N* → HCN* + H*", "times": "2", "values": "as above"}, {"step": "CH2* → CH* + H*", "times": "2", "values": "as above"}, {"step": "CH* → C* + H*", "times": "2", "values": "as above"}, {"step": "C2* + H* → CHC*", "rev-vdW-DF2": [0.18, 1.01, 2.5, 4.3, 5.6], "r²SCAN+rVV10": [0.22, 1.09, 1.6, 3.6, 5.0], "optB88-vdW": [0.19, 1.08, 1.7, 3.7, 5.1], "RPBE": [0.1, 1.08, 1.7, 3.7, 5.1], "bonds_at_the_saddle": "C–H 1.62 Å", "log10_prefactor": 13.2}, {"step": "CHC* + H* → CH2C*", "times": "3", "rev-vdW-DF2": [-0.16, 0.74, 4.9, 6.3, 7.2], "r²SCAN+rVV10": [-0.18, 0.8, 4.2, 5.7, 6.7], "optB88-vdW": [-0.1, 0.8, 4.3, 5.7, 6.8], "RPBE": [-0.14, 0.82, 4.0, 5.5, 6.6], "bonds_at_the_saddle": "C–H 1.83 Å", "log10_prefactor": 12.7}, {"step": "CH2C* + H* → CH2CH*", "times": "3", "rev-vdW-DF2": [-0.12, 0.76, 5.2, 6.7, 7.7], "r²SCAN+rVV10": [-0.11, 0.84, 4.4, 5.9, 7.0], "optB88-vdW": [-0.12, 0.8, 4.7, 6.2, 7.3], "RPBE": [-0.31, 0.85, 4.3, 5.9, 7.0], "bonds_at_the_saddle": "C–H 1.79 Å", "log10_prefactor": 13.3}, {"step": "CH2CH* + H* → C2H4*", "times": "3", "rev-vdW-DF2": [-0.11, 0.79, 4.8, 6.2, 7.2], "r²SCAN+rVV10": [-0.12, 0.86, 3.9, 5.5, 6.6], "optB88-vdW": [-0.06, 0.84, 4.2, 5.7, 6.8], "RPBE": [-0.1, 0.87, 3.8, 5.4, 6.5], "bonds_at_the_saddle": "C–H 1.87 Å", "log10_prefactor": 13.1}, {"step": "C2H4* → C2H4(g)", "times": "3", "rev-vdW-DF2": [0.91, 0.91, 6.4, 8.1, 9.2], "r²SCAN+rVV10": [1.02, 1.02, 5.3, 7.2, 8.4], "optB88-vdW": [0.96, 0.96, 5.9, 7.6, 8.9], "RPBE": [0.35, 0.35, 12.4, 13.1, 13.1], "log10_prefactor": 16.1}, {"step": "CH3* + H* → CH4*", "rev-vdW-DF2": [-0.01, 1.19, 1.1, 3.4, 4.9], "r²SCAN+rVV10": [0.01, 1.29, 0.1, 2.5, 4.2], "optB88-vdW": [0.05, 1.26, 0.4, 2.7, 4.4], "RPBE": [-0.13, 1.19, 1.1, 3.3, 4.9], "bonds_at_the_saddle": "C–H 1.70 Å", "log10_prefactor": 13.8}, {"step": "CH4* → CH4(g)", "rev-vdW-DF2": [0.26, 0.26, 11.2, 11.5, 11.6], "r²SCAN+rVV10": [0.29, 0.29, 10.8, 11.1, 11.4], "optB88-vdW": [0.29, 0.29, 10.8, 11.2, 11.4], "RPBE": [-0.05, 0.0, 13.0, 13.1, 13.1], "log10_prefactor": 13.7}, {"step": "C* + N* → CN*", "times": "2", "values": "as above"}, {"step": "CN* + H* → HCN*", "times": "2", "values": "as above"}, {"step": "HCN* → HCN(g)", "times": "4", "values": "as above"}, {"step": "2 H* → H2*", "times": "3/2", "values": "as above"}, {"step": "H2* → H2(g)", "times": "3/2", "values": "as above"}, {"step": "Sc* → Sc(s)", "reaction_energy_eV": {"rev-vdW-DF2": -1.38, "r²SCAN+rVV10": -1.45, "optB88-vdW": -1.35, "RPBE": -1.39}}, {"step": "Sc(s) + Si* → ScSi(s)", "reaction_energy_eV": {"rev-vdW-DF2": -1.31, "r²SCAN+rVV10": -1.31, "optB88-vdW": -1.24, "RPBE": -1.1}}]}]}, "competing_reactions": {"fastest_steps_of_each_reactant_and_ligand": {"Sc(Me-amd)3*": [{"step": "Sc(Me-amd)3* → Sc(CH3NC(CH3)NCH2)(Me-amd)2* + H*", "values": "as above"}, {"step": "Sc(Me-amd)3* → Sc(Me-amd)2* + Me-amd*", "note": "Its top is the highest of several saddles.", "rev-vdW-DF2": [-0.8, 0.88, 3.3, 4.8, 5.9], "r²SCAN+rVV10": [-0.72, 0.92, 2.9, 4.5, 5.6], "optB88-vdW": [-0.76, 0.85, 3.7, 5.1, 6.1], "RPBE": [-1.05, 0.87, 3.5, 4.9, 6.0], "bonds_at_the_saddle": "Sc–N 3.28 Å", "log10_prefactor": 12.6}, {"step": "Sc(Me-amd)3* + H* → Sc(Me-amd)2* + HMe-amd*", "note": "Its top is the highest of several saddles.", "rev-vdW-DF2": [0.46, 1.55, -3.4, -0.6, 1.4], "r²SCAN+rVV10": [0.64, 1.64, -4.4, -1.4, 0.8], "optB88-vdW": [0.56, 1.64, -4.4, -1.3, 0.8], "RPBE": [0.28, 1.62, -4.1, -1.1, 1.0], "bonds_at_the_saddle": "Sc–N 2.26 Å, N–H 1.37 Å", "log10_prefactor": 13.1}, {"step": "Sc(Me-amd)3* → Sc(Me-amd)3(g)", "rev-vdW-DF2": [4.05, 4.05, -19.2, -11.8, -6.7], "r²SCAN+rVV10": [4.23, 4.23, -21.1, -13.4, -8.0], "optB88-vdW": [4.31, 4.31, -21.9, -14.1, -8.6], "RPBE": [0.87, 0.87, 13.0, 13.1, 13.1], "log10_prefactor": 23.8}], "SiH3CH3*": [{"step": "SiH3CH3* → SiH2CH3* + H*", "values": "as above"}, {"step": "SiH3CH3* → SiH3* + CH3*", "rev-vdW-DF2": [0.02, 0.59, 7.2, 8.3, 9.0], "r²SCAN+rVV10": [0.03, 0.64, 6.8, 7.9, 8.7], "optB88-vdW": [-0.04, 0.54, 7.8, 8.7, 9.4], "RPBE": [-0.01, 0.61, 7.1, 8.1, 8.9], "bonds_at_the_saddle": "C–Si 2.75 Å", "log10_prefactor": 13.5}, {"step": "SiH3CH3* → SiH3CH3(g)", "rev-vdW-DF2": [1.1, 1.1, 4.4, 6.4, 7.7], "r²SCAN+rVV10": [1.18, 1.18, 3.6, 5.7, 7.2], "optB88-vdW": [1.13, 1.13, 4.1, 6.1, 7.5], "RPBE": [0.48, 0.48, 11.0, 11.9, 12.4], "log10_prefactor": 16.0}], "Me-amd*": [{"step": "Me-amd* → CH3NC(CH3)NCH2* + H*", "rev-vdW-DF2": [0.45, 1.42, -0.4, 1.9, 3.6], "r²SCAN+rVV10": [0.49, 1.54, -1.6, 0.9, 2.7], "optB88-vdW": [0.4, 1.45, -0.7, 1.7, 3.4], "RPBE": [0.57, 1.53, -1.6, 0.9, 2.7], "bonds_at_the_saddle": "C–H 1.84 Å", "log10_prefactor": 14.4}, {"step": "Me-amd* → CH3CNCH3* + CH3N*", "rev-vdW-DF2": [0.76, 1.65, -4.0, -1.2, 0.8], "r²SCAN+rVV10": [0.86, 1.8, -5.7, -2.6, -0.3], "optB88-vdW": [0.73, 1.56, -3.2, -0.5, 1.5], "RPBE": [0.98, 2.02, -8.0, -4.5, -2.0], "bonds_at_the_saddle": "N–C 2.12 Å", "log10_prefactor": 13.3}]}, "the_precursor_alone": {"about": "One dose and purge of the precursor on the clean face at 400 °C, in rev-vdW-DF2's simulation.", "gases_given_off_less_taken_up_per_nm2": {"H2(g)": 4.3, "Sc(Me-amd)3(g)": -0.99, "HCN(g)": 0.64, "C2H2(g)": 0.068, "CH3NC(CH3)NCH2(g)": 0.02, "CH3NCCH2(g)": 0.012, "CH3CHNCH3(g)": 0.0064}, "left_on_each_nm2": {"C2*": 1.2, "N*": 1.1, "Sc(CH3NC(CH3)NCH2)(Me-amd)*": 0.98, "C*": 0.26, "CN*": 0.17, "CH3NCCH*": 0.06}, "one_of_its_routes": "Sc(Me-amd)3(g) → Sc(CH3NC(CH3)NCH2)(Me-amd)* + HCN(g) + 9/2 H2(g) + 3/2 C2* + N*", "steps": [{"step": "Sc(Me-amd)3(g) → Sc(Me-amd)3*", "values": "as above"}, {"step": "Sc(Me-amd)3* → Sc(CH3NC(CH3)NCH2)(Me-amd)2* + H*", "values": "as above"}, {"step": "Sc(CH3NC(CH3)NCH2)(Me-amd)2* → Sc(Me-amd)2* + CH3NC(CH3)NCH2*", "values": "as above"}, {"step": "Sc(Me-amd)2* → Sc(CH3NC(CH3)NCH2)(Me-amd)* + H*", "values": "as above"}, {"step": "CH3NC(CH3)NCH2* → CH3NC(CH3)N* + CH2*", "values": "as above"}, {"step": "CH3NC(CH3)N* → CH3CNCH3* + N*", "values": "as above"}, {"step": "CH3CNCH3* → CH3NCCH2* + H*", "values": "as above"}, {"step": "CH3NCCH2* → CH3NCCH* + H*", "values": "as above"}, {"step": "CH3NCCH* → CH3N* + CHC*", "values": "as above"}, {"step": "CH3N* → CH2N* + H*", "values": "as above"}, {"step": "CH2N* → HCN* + H*", "values": "as above"}, {"step": "HCN* → HCN(g)", "values": "as above"}, {"step": "CH2* → CH* + H*", "values": "as above"}, {"step": "CH* → C* + H*", "times": "1/2", "values": "as above"}, {"step": "CH* + C* → CHC*", "times": "1/2", "rev-vdW-DF2": [-0.6, 1.1, 1.7, 3.7, 5.1], "r²SCAN+rVV10": [-0.58, 1.15, 1.1, 3.3, 4.8], "optB88-vdW": [-0.62, 1.08, 1.9, 3.9, 5.3], "RPBE": [-0.8, 0.97, 3.1, 4.9, 6.1], "bonds_at_the_saddle": "C–C 2.33 Å", "log10_prefactor": 13.4}, {"step": "CHC* → C2* + H*", "times": "3/2", "values": "as above"}, {"step": "2 H* → H2*", "times": "9/2", "values": "as above"}, {"step": "H2* → H2(g)", "times": "9/2", "values": "as above"}]}, "by_thermodynamics": {"about": "Each reactant's most favourable overall reaction by itself or with the film, whatever its rate, among the calculated solids and this network's gases, by rev-vdW-DF2's free energy at 300 °C.", "Sc(Me-amd)3": {"reaction": "12 ScSi(s) + Sc(Me-amd)3(g) → 7 ScH2(s) + 6 ScN(s) + 12 SiC(s) + 13/2 H2(g)", "electronic energy, and free energy at 200, 300 and 400 °C with each gas at 1 bar, in eV": {"rev-vdW-DF2": [-19.26, -23.01, -23.17, -23.35], "r²SCAN+rVV10": [-21.31, -25.06, -25.21, -25.4], "optB88-vdW": [-21.29, -25.04, -25.2, -25.38], "RPBE": [-10.32, -14.07, -14.22, -14.41]}, "agreement": "The functionals agree on the sign at 300 °C, where they differ by up to 10.99 eV, or 50% of its mean size."}, "SiH3CH3": {"reaction": "SiH3CH3(g) → SiC(s) + 3 H2(g)", "electronic energy, and free energy at 200, 300 and 400 °C with each gas at 1 bar, in eV": {"rev-vdW-DF2": [-0.01, -1.2, -1.38, -1.57], "r²SCAN+rVV10": [0.08, -1.11, -1.29, -1.48], "optB88-vdW": [0.03, -1.17, -1.35, -1.53], "RPBE": [0.6, -0.59, -0.77, -0.96]}, "agreement": "The functionals agree on the sign at 300 °C, where they differ by up to 0.61 eV, or 51% of its mean size."}}, "decomposition_in_the_gas": {"method": "Single points in Gaussian bases in our DFT code, on PBE0-D3(BJ) structures, for the single steps that a search with the learned potential OrbMol-v2 found likeliest. Saddles have transition-state theory's rates, and bonds that break without one a ceiling, from rejoining at every collision. The rates are for 10 Pa of the vapour in 100 Pa of N2, and are forward ones alone, so less is lost where the products rejoin. Surfaces, chains and routes of several steps aren't counted, and can be far faster. Against 5 measured rates of silanes' and aluminium alkyls' eliminations at high pressure, the rates were off by a mean factor of 18.1 in ωB97M-V, 19.8 in PBE0-D3(BJ) and 86.0 in r²SCAN-D4. As free-energy barriers, in ωB97M-V, 8 differences between them of over 0.2 eV (0.68 on average) were 29% off, and 100% had the right sign. So ωB97M-V missed our pass mark (tenfold, with differences under 50% off and 85% right in sign). No transition metal's rate was checked, nor the slowing at low pressure. These rates aren't in the simulation.", "Sc(Me-amd)3": {"fastest_at_400_°C": "Sc(Me-amd)3 → Sc(CH3NC(CH2)NCH3)(Me-amd) + HMe-amd", "log10 of a ceiling on the calculated channels' forward rate per second at 200, 300 and 400 °C": {"ωB97M-V": [-11.9, -6.5, -2.8], "PBE0-D3(BJ)": [-10.9, -5.7, -2.0], "r²SCAN-D4": [-10.8, -5.7, -2.0], "ωB97M(2)": [-12.3, -6.8, -3.0]}}, "SiH3CH3": {"fastest_at_400_°C": "SiH3CH3 → SiHCH3 + H2", "doubts": ["This molecule is one of the check's. At 915 °C and high pressure, ωB97M-V's rate for single molecules is 1.8 times too slow."], "log10 of the calculated channels' forward rate per second at 200, 300 and 400 °C": {"ωB97M-V": [-14.1, -9.2, -5.7], "PBE0-D3(BJ)": [-12.9, -8.2, -4.9], "r²SCAN-D4": [-12.6, -7.9, -4.7], "ωB97M(2)": [-15.1, -10.0, -6.4], "CCSD(T)": [-14.6, -9.5, -6.0]}}}}, "simulated_growth": {"about": "Simulated every 25 °C. Growth is the metal's atoms a nm² in the last cycle, and counts from 0.15. It's unlimited, as in chemical vapour deposition, if it's over 30 or if a dose of the precursor by itself still deposits over a quarter as much after 200 to 1,900 s of it, on the shared steps, which lack any traps or routes that this cycle's add. That deposit may then still be changing, by tenfold or more. What one reactant deposits otherwise is named at about that share, and etching is a net loss of the metal. Such rates assume an endless supply of gas. Self-limited growth needn't be saturated, since the cycle may clear the residues that stop a reactant by itself. A window is where growth is self-limited, the metal's share of the deposit is within 9 at.% of the film's, the precursor doesn't go on depositing with its residues, and no foreign solid is named. One is named only if it's favoured at the end of every dose (in unlimited growth, of the precursor's), among the elements and the incomplete set of compounds, nearly all binary, that were calculated. The face also has to hold over one atom a nm² of each of its foreign elements, even if only in whole ligands, so a solid may be favoured within a window too. Of several, the one that gains most for each of its atoms is named, though another may be more stable. All four functionals put every checked deposition from a halide, a carbonyl or RuO4 too far uphill, by about half of its enthalpy's mean size, so a lack of growth, or etching, may be false even where they agree.", "doubt": "The precursor's carbon has no sink in the model's main runs, so any that stays shuts the face, and limits the growth by assumption. A lack of deposition by the precursor alone, or a window's upper end, is therefore no sign that it's stable. In the other limit, if its carbon can also become graphite with no barrier, which may be too easy, the precursor alone first goes on depositing at 475 °C in rev-vdW-DF2. Only bare C atoms and chains become graphite, so any other fragments can jam the face, and delay that by over 100 K.", "rev-vdW-DF2": {"outcomes": {"50 °C": "no growth of ScSi, with solid C favoured", "75 to 100 °C": "no growth of ScSi, with solid SiC favoured", "125 to 250 °C": "no growth of ScSi, with solid C favoured", "275 to 650 °C": "no growth of ScSi, with solid SiC favoured"}, "°C": [100, 150, 200, 250, 300, 350, 400], "Sc in a cycle": [0, 0, 0, 0, 0, 0, 0.006], "Si in a cycle": [0, 0, 0, 0, 0, 0, 0.006], "Sc from the precursor alone, with no sink for its carbon": [0, 0, 0, 0, 0, 0, 0.0056], "Sc from the precursor alone, if its residues can form solids, and its carbon graphite, with no barrier": [0, 0, 0, 0, 0, 0, 0.0086], "C left in broken ligands by its first dose": [4.5, 4.1, 4.6, 7.5, 7.5, 7.5, 7.0], "at_400_°C_where_the_cycles_give_no_growth": {"left_on_each_nm2": {"Si*": 18, "C2*": 4.6, "N*": 2.7, "Sc(CH3NC(CH3)NCH2)(Me-amd)*": 0.31}, "most_limiting_step": "None was confirmed. Making Sc(CH3NC(CH3)NCH2)(Me-amd)* → Sc(Me-amd)* + CH3NC(CH3)NCH2* ten times faster both ways raises the growth a few cycles later from 0.0056 to 0.022, the most of 5 tried that pile up no residue, but that gain fades. Over the last 20 of 200 more cycles the mean growth is 0.0016 with that haste, and 0.0021 without. No other step was followed so long."}}, "r²SCAN+rVV10": {"outcomes": {"50 to 650 °C": "no growth of ScSi, with solid SiC favoured"}, "°C": [100, 150, 200, 250, 300, 350, 400], "Sc in a cycle": [0, 0, 0, 0, 0, 0, 0.0051], "Si in a cycle": [0, 0, 0, 0, 0, 0, 0.0051], "Sc from the precursor alone, with no sink for its carbon": [0, 0, 0, 0, 0, 0, 0], "Sc from the precursor alone, if its residues can form solids, and its carbon graphite, with no barrier": [0, 0, 0, 0, 0, 0, 0], "C left in broken ligands by its first dose": [4.4, 4.0, 4.1, 4.7, 7.5, 7.5, 7.4], "at_400_°C_where_the_cycles_give_no_growth": {"left_on_each_nm2": {"Si*": 17, "C2*": 4.1, "N*": 3.6, "Sc(CH3NC(CH3)NCH2)(Me-amd)*": 0.28}, "most_limiting_step": "None was confirmed. Making Sc(CH3NC(CH3)NCH2)(Me-amd)* → Sc(Me-amd)* + CH3NC(CH3)NCH2* ten times faster both ways raises the growth a few cycles later from 0.0046 to 0.011, the most of 32 tried that pile up no residue, but that gain fades. Over the last 20 of 200 more cycles the mean growth is 0.0001 with that haste, and 0.00051 without. No other step was followed so long."}}, "optB88-vdW": {"outcomes": {"50 to 75 °C": "no growth of ScSi, with solid C favoured", "100 °C": "no growth of ScSi, with solid SiC favoured", "125 to 225 °C": "no growth of ScSi, with solid C favoured", "250 to 650 °C": "no growth of ScSi, with solid SiC favoured"}, "°C": [100, 150, 200, 250, 300, 350, 400], "Sc in a cycle": [0, 0, 0, 0, 0, 0, 0], "Si in a cycle": [0, 0, 0, 0, 0, 0, 0], "Sc from the precursor alone, with no sink for its carbon": [0, 0, 0, 0, 0, 0, 0.0074], "Sc from the precursor alone, if its residues can form solids, and its carbon graphite, with no barrier": [0, 0, 0, 0, 0, 0, 0.013], "C left in broken ligands by its first dose": [4.6, 4.1, 5.2, 7.5, 7.5, 7.4, 6.8], "at_400_°C_where_the_cycles_give_no_growth": {"left_on_each_nm2": {"Si*": 17, "C2*": 4.4, "N*": 3.5, "Sc(CH3NC(CH3)NCH2)(Me-amd)*": 0.15}, "most_limiting_step": "None was confirmed. Making Sc(CH3NC(CH3)NCH2)(Me-amd)* → Sc(Me-amd)* + CH3NC(CH3)NCH2* ten times faster both ways raises the growth a few cycles later from 0.0039 to 0.0087, the most of 30 tried that pile up no residue, but that gain fades. Over the last 20 of 200 more cycles the mean growth is 0.00076 with that haste, and 0.00095 without. No other step was followed so long."}}, "RPBE": {"outcomes": {"50 to 75 °C": "no growth of ScSi, with solid C favoured", "100 to 175 °C": "no growth of ScSi, with solid SiC favoured", "200 to 650 °C": "no growth of ScSi"}, "°C": [100, 150, 200, 250, 300, 350, 400], "Sc in a cycle": [0, 0, 0, 0, 0, 0, 0], "Si in a cycle": [0, 0, 0, 0, 0, 0, 0], "Sc from the precursor alone, with no sink for its carbon": [0, 0, 0, 0, 0, 0, 0], "Sc from the precursor alone, if its residues can form solids, and its carbon graphite, with no barrier": [0, 0, 0, 0, 0, 0, 0], "C left in broken ligands by its first dose": [0, 0, 0, 0, 0, 0, 0], "at_400_°C_where_the_cycles_give_no_growth": {"left_on_each_nm2": {"Si*": 16, "C2*": 0.16}, "most_limiting_step": "Sc(Me-amd)3* → Sc(CH3NC(CH3)NCH2)(Me-amd)2* + H*, in the dose and purge of Sc(Me-amd)3. Its barrier on the bare face is 1.17 eV. Made ten times faster both ways, it raises the growth a few cycles later from 2e-06 to 5.6e-06, the most of 42 tried that pile up no residue. Over the last 20 of 200 more cycles the mean growth is 1.4e-05 with that haste, and 2e-06 without."}}, "rev-vdW-DF2, if every adsorbate crowds every other": {"50 to 100 °C": "no growth of ScSi, with solid SiC favoured", "125 to 200 °C": "no growth of ScSi, with solid C favoured", "225 to 375 °C": "no growth of ScSi, with solid SiC favoured", "400 to 650 °C": "no growth of ScSi"}}, "one_simulated_cycle": {"about": "Cycle 100 of rev-vdW-DF2's simulation at 400 °C, on each nm². Only the largest amounts are given.", "doses": [{"dose": "Sc(Me-amd)3", "gases_given_off_less_taken_up": {"H2(g)": 0.02, "HCN(g)": 0.013}, "left_after_its_purge": {"Si*": 18, "C2*": 4.6, "N*": 2.7, "Sc(CH3NC(CH3)NCH2)(Me-amd)*": 0.31, "C*": 0.061}, "change_in_solids": {}}, {"dose": "SiH3CH3", "gases_given_off_less_taken_up": {"H2(g)": 0.043, "HCN(g)": 0.0081, "SiH3CH3(g)": -0.0074, "CH3(g)": 0.0061}, "left_after_its_purge": {"Si*": 18, "C2*": 4.6, "N*": 2.7, "Sc(CH3NC(CH3)NCH2)(Me-amd)*": 0.31, "C*": 0.058}, "change_in_solids": {}}], "atoms_still_piling_up_in_each_cycle": {"C": 0.0076}}, "simulated_window_up_to_400_°C": {"rev-vdW-DF2": "none", "r²SCAN+rVV10": "none", "optB88-vdW": "none", "RPBE": "none", "agreement": "No functional has one.", "rev-vdW-DF2, if every adsorbate crowds every other": "none"}}